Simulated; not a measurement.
{"guest": "Al", "face": "Pd(111)", "about": "Al in place of Pd, from the face inwards. That bears on whether it gathers at the face of a growing film of Pd, or is buried in it.", "method": "Plane-wave PAW DFT in VASP 6.6.1, with its usual datasets at 450 eV. rev-vdW-DF2 made the structures, from the proposals of the learned potential PET-MAD. RPBE, BEEF-vdW and r²SCAN+rVV10 are single points on those, with all lengths scaled to each one's own lattice. The face is an ideal one, in a small cell with no other defect, and energies are electronic unless they say otherwise. The slab is Pd54, 11.3 Å thick with its lowest 18 atoms held, in a cell of 0.60 nm² by 24.8 Å. Its k-mesh is 3×3 for structures and 4×4 shifted for energies, which are extrapolated from a Gaussian smearing of 0.2 eV, and have a dipole correction. The slab's runs have no spin, and each state was tested for a magnet from one start in rev-vdW-DF2. Against rev-vdW-DF2's, lengths are +1.8% in RPBE, +1.8% in BEEF-vdW, -0.3% in r²SCAN+rVV10. The guest is counted from solid Al, and the atom that it replaces from solid Pd.", "search": "One Pd atom was replaced in each of 3 of its planes. At each site, PET-MAD relaxed 32 starts up to 1.5 Å off the site, and DFT the lowest one or two that stayed within 2.4 Å of it and left the other atoms on theirs. Any structure in which whole planes of the film had slid was set aside, even if lower, since these values are for the unfaulted film. The guest may be lower between the atoms, on top of the face, or where a neighbour has filled the site, none of which is sought here, and nor is any barrier.", "known_errors": ["Our check against measurements, mostly quoted ones, had only lone atoms in pure metals, with no halogen and only two on a lattice site. It added the interstitials' zero-point energies. For the deepest H's energy against the enthalpy of solution in the bulk, in 14 cases (H), rev-vdW-DF2 was off by a mean 0.11 eV (24% of their mean size), and by 21% in the changes between them, which met our mark. The first figure is 42% in RPBE, 52% in BEEF-vdW and 23% in r²SCAN+rVV10. For the face's state against the deepest, beside the enthalpy of segregation, in 15 cases (C, S, Si and H), rev-vdW-DF2 was off by a mean 0.29 eV (23% of their mean size), and by 56% in the changes between them, which missed our mark. The first figure is 25% in RPBE, 25% in BEEF-vdW and 30% in r²SCAN+rVV10. Those on a lattice site were off by 0.70 eV (50%) and 0.75 eV (79%), against measurements that we had marked beforehand as weak.", "In random samples, the differences between a case's states and tops moved by a mean 0.01 eV (1% of their mean size) and at most 0.10 eV, in 174 cases, with two more k-points each way in rev-vdW-DF2. Lone atoms' formation energies then moved by a mean 0.01 eV (1% of their mean size) and at most 0.14 eV, in 171 cases. The Bader charges' grid wasn't tested.", "Our DFT code, a second code with its own datasets, differed on the energies between states and tops by a mean 0.02 eV (1% of their mean size) and at most 0.14 eV, in 122 cases, and in r²SCAN+rVV10 by a mean 0.02 eV (1% of their mean size) and at most 0.15 eV, in 122 cases. It didn't repeat the formation energies.", "On lattice sites, a larger slab moved those differences in rev-vdW-DF2 by a mean 0.11 eV (13% of their mean size) and at most 0.53 eV, in 18 cases, and the formation energies by a mean 0.09 eV (5% of their mean size) and at most 0.59 eV, in 20 cases.", "Between the atoms, a larger slab moved those differences in rev-vdW-DF2 by a mean 0.08 eV (4% of their mean size) and at most 0.37 eV, in 9 cases, and the formation energies by a mean 0.05 eV (4% of their mean size) and at most 0.20 eV, in 9 cases.", "With three times the starts, on the same potential, 1 of 119 states and 1 of 15 tops were new or over 0.05 eV lower."], "sites": [{"site_under_the_outermost_atoms_Å": 0.0, "the_guest_lies": "in the site", "formation_energy_eV": {"rev-vdW-DF2": -2.7, "RPBE": -2.51, "BEEF-vdW": -2.51, "r²SCAN+rVV10": -2.75, "range": "0.24 eV, 9% of their mean size", "signs": "agree"}, "energy_over_that_at_4.5_Å_eV": {"rev-vdW-DF2": 0.15, "RPBE": 0.26, "BEEF-vdW": 0.22, "r²SCAN+rVV10": 0.16, "range": "0.11 eV, 56% of their mean size", "signs": "agree"}, "in_rev-vdW-DF2": {"move_off_the_site_Å": 0.19, "height_over_the_clean_face's_outermost_atoms_Å": -0.19, "nearest_neighbours_Å": {"Pd": [2.6, 2.6, 2.6, 2.72, 2.72, 2.72, 2.72, 2.73, 2.73]}, "bader_charge_e": 1.62, "largest_move_of_a_film_atom_Å": 0.06, "it_and_its_neighbours_Å": "Al 0.00 0.00 -0.19; Pd 1.38 0.80 -2.24; Pd -1.38 0.80 -2.24; Pd 0.00 -1.59 -2.24; Pd 2.72 0.00 0.02; Pd 1.36 -2.35 0.02; Pd 1.35 2.35 0.02; Pd -1.36 -2.35 0.02; Pd -2.72 0.00 0.02; Pd -1.36 2.36 0.02"}}, {"site_under_the_outermost_atoms_Å": 2.3, "the_guest_lies": "in the site", "formation_energy_eV": {"rev-vdW-DF2": -2.99, "RPBE": -2.91, "BEEF-vdW": -2.85, "r²SCAN+rVV10": -3.06, "range": "0.21 eV, 7% of their mean size", "signs": "agree"}, "energy_over_that_at_4.5_Å_eV": {"rev-vdW-DF2": -0.14, "RPBE": -0.14, "BEEF-vdW": -0.12, "r²SCAN+rVV10": -0.15, "range": "0.03 eV, 22% of their mean size", "signs": "agree"}, "in_rev-vdW-DF2": {"move_off_the_site_Å": 0.06, "height_over_the_clean_face's_outermost_atoms_Å": -2.2, "nearest_neighbours_Å": {"Pd": [2.67, 2.67, 2.67, 2.73, 2.73, 2.73, 2.73, 2.73, 2.73, 2.77, 2.77, 2.77]}, "bader_charge_e": 1.85, "largest_move_of_a_film_atom_Å": 0.05, "it_and_its_neighbours_Å": "Al 0.00 0.00 -2.20; Pd -1.36 -0.79 -0.04; Pd 0.00 1.57 -0.04; Pd 1.36 -0.79 -0.03; Pd 2.73 0.00 -2.27; Pd 1.36 2.36 -2.27; Pd 1.36 -2.36 -2.27; Pd -1.36 2.36 -2.27; Pd -1.37 -2.36 -2.27; Pd -2.73 0.00 -2.27; Pd 1.36 0.79 -4.48; Pd 0.00 -1.57 -4.48; Pd -1.36 0.79 -4.48"}}, {"site_under_the_outermost_atoms_Å": 4.5, "the_guest_lies": "in the site", "formation_energy_eV": {"rev-vdW-DF2": -2.85, "RPBE": -2.77, "BEEF-vdW": -2.73, "r²SCAN+rVV10": -2.91, "range": "0.18 eV, 6% of their mean size", "signs": "agree"}, "in_rev-vdW-DF2": {"move_off_the_site_Å": 0.0, "height_over_the_clean_face's_outermost_atoms_Å": -4.51, "nearest_neighbours_Å": {"Pd": [2.71, 2.71, 2.71, 2.73, 2.73, 2.73, 2.73, 2.73, 2.73, 2.73, 2.73, 2.73]}, "bader_charge_e": 1.83, "largest_move_of_a_film_atom_Å": 0.05, "it_and_its_neighbours_Å": "Al 0.00 0.00 -4.51; Pd 0.00 1.58 -2.31; Pd -1.37 -0.79 -2.31; Pd 1.37 -0.79 -2.31; Pd -1.36 0.79 -6.74; Pd 0.00 -1.58 -6.74; Pd 1.36 0.79 -6.74; Pd -1.37 2.37 -4.52; Pd 1.37 2.36 -4.52; Pd -2.73 0.00 -4.52; Pd 2.73 0.00 -4.52; Pd -1.36 -2.37 -4.52; Pd 1.37 -2.37 -4.52"}}], "run_times": ["a search with the learned potential PET-MAD, 4 runs (54 atoms): 33 to 63 s each on 16 vCPUs (AMD EPYC).", "rev-vdW-DF2 single point on a slab in our DFT code, 4 runs (54 atoms): 33 to 422 s each on 16 vCPUs (AMD EPYC, Intel Xeon).", "r²SCAN+rVV10 single point on a slab in our DFT code, 4 runs (54 atoms): 108 to 839 s each on 16 vCPUs (AMD EPYC, Intel Xeon)."]}